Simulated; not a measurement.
{"kind": "the pinning of a ferroelectric domain wall by a point defect", "material": "AlN", "phase": "wurtzite (P6₃mc), whose non-polar parent has flat hexagonal layers. That phase is assumed, and needn't be the stable one, nor switch in practice", "condition": "on its own relaxed lattice", "wall": "180° wall on (11-20), the armchair inversion boundary", "defect": "Mg in place of Al paired with a vacancy of N, with a charge of +2", "site": "at (0.333, 0.667, 0) and (−0.333, 0.333, 0) of the non-polar parent's cell", "method": "Plane-wave PAW DFT at 0 K, with no applied field and no zero-point energy, in our DFT code, whose builds are named with the runs below. The main method is r²SCAN+rVV10, on whose forces the structures were relaxed. The periodic cell has 240 sites and two walls, and is 23 Å long. Its vectors are held at the clean cell's, midway through a step. The defect repeats every 9.9 Å along the wall, one to 107 Å², and every energy is for that area. A uniform background balances its charge, with no correction. Its images make a charged sheet, whose field can attract a wall that is more polarisable than a domain. One wall was put at 6 places, 1.6 Å apart. At each, the defect began on its own site, wherever the switching had carried that, and its diffusion wasn't searched. Deep in a domain the defect lies 7.8 Å or more from either wall. Each time DFT relaxed it, the learned potential PET-MAD then relaxed 11 shaken copies, and DFT tried the lowest other forms that it found, and those from the wall's other places, if any. A wall's stated distance leaves out any slide or lean of under a fifth of a step. At its lowest place, the host's moves and any empty site count from a clean cell whose wall lies only about there, which can shift them by 0.1 Å or more. A climbing elastic band joins each place to the next. It began on the clean wall's path, and on another too where PET-MAD found a lower one from other orders of the moving rows. The wall was held flat, so that all the rows of atoms in one plane reverse together, and PET-MAD proposed the band's steps. A wall that moves row by row meets lower barriers. The values in r²SCAN, PBEsol, LDA and HSE06 are single points on the main method's structures, stretched to each one's own lattice, which tend to agree better than separate relaxations would. Our DFT code's energies are on a shifted 2×2×1 k-mesh, at a cutoff of 540 eV (510 in HSE06). Its search for lower electronic states was on for each of those points, which were closed shells, without spin.", "numerical_checks": "For 55 cases in AlN, GaN and ZnO, a cell of 1.5 or 2 times the area, with longer columns, changed 54 bindings by 0.012 eV on average (7% of their mean size, and 0.15 eV at most, though some under 0.04 eV rose by half or more), and one by 0.22 eV, or 46% (GaN's N vacancy with a charge of +3, which took another form in the wider cell). But the barrier through the defect, less the clean wall's, fell in 46 of the 47 that have one, on average by about 100% of its mean size, and in nine enough to change its sign. For three defects in PbTiO₃, at 2.25 times the area, those two changes were 27% and 87%. For six at HfO₂'s Pbca wall, at twice the area, they were 7% and 104%, and for a charged vacancy the second changed sign. At another of HfO₂'s (010) walls three bindings fell by 8 to 38%, most for a charged vacancy that had held the wall partway through a step. So barriers, and such bindings, hold only for the cell that is named. Other walls of fluorites, and the niobates, hadn't been compared so. In 16 cases VASP's bindings on the same structures differed by 4% on average. Three times as many shaken copies changed none of 15 defects in AlN, HfO₂ and PbTiO₃ by over 1 meV, but shakes can miss a lower form altogether. Only fluorites can have had such starts, and the method says if they did. ", "series": ["The 180° wall on (11-20), the armchair inversion boundary, in AlN, on its own relaxed lattice, with a defect at (0.333, 0.667, 0) and (−0.333, 0.333, 0) of the non-polar parent's cell, in a supercell of 240 sites, changing the defect"], "lab_check": "No measured barrier or binding energy was found, nor any directly measured wall energy, so those are unchecked. The main method met five of six marks on walls' structure and gap, which were set beforehand. At GaN's (10-10) wall one domain's Ga layers lie 7.5 pm along c from the other's N layers, against a measured 8 ± 1 (7% less), and the wall expands by 4.7 pm, against 0 ± 4, which is the miss (1.7% of the planes' spacing; Labat et al., doi:10.1021/acsnano.5b03857). That plane is lower than (11-20), as is seen. The gap there is unchanged within 0.4%, where luminescence suggests a fall of 0.55% (arXiv:1607.04036). That met its mark only barely, so small changes of a gap shouldn't be trusted. In GaN with 31% Sc, the steps between facing columns are 2% larger for the metals, and 15% smaller for N, than those imaged in a film that its authors modelled at that share (arXiv:2312.08645).", "frame": "The wall lies in the xy plane, with the domain A above it and B below, and a step moves it upwards, so that B grows. From the non-polar parent, A's cations are shifted against its anions towards +x, and B's towards −x, and at a 90° wall both towards +z as well. A row is a line of atoms along x.", "meanings": "The binding energy is how far the lowest of the wall's places lies below the defect deep in the domain that it prefers. It's about zero or negative for a defect that repels the wall. The highest climb is the largest rise from any place to a later one as the wall passes, where steps beyond those calculated are taken to have the clean barrier.", "binding_energy_eV": {"r²SCAN+rVV10": 0.321, "r²SCAN": 0.296, "PBEsol": 0.323, "LDA": 0.336, "HSE06": 0.296}, "energy_deep_in_B_less_that_deep_in_A_eV": {"r²SCAN+rVV10": 0.0, "r²SCAN": 0.0, "PBEsol": 0.0, "LDA": 0.0, "HSE06": 0.0}, "clean_wall's_barrier_eV": {"r²SCAN+rVV10": 2.042, "r²SCAN": 2.048, "PBEsol": 1.873, "LDA": 1.946, "HSE06": 2.017}, "highest_climb_to_pass_the_defect_upwards_and_downwards_eV": {"r²SCAN+rVV10": [2.578, 2.363], "r²SCAN": [2.573, 2.344], "PBEsol": [2.382, 2.196], "LDA": [2.475, 2.282], "HSE06": [2.547, 2.312]}, "agreement": "The methods agree on the sign of the defect's binding energy to the wall, and span 12% of the largest value. The methods agree on the sign of the highest climb to pass the defect, in the harder direction, less the clean wall's barrier, and span 5% of the largest value.", "as_the_wall_passes": {"states": ["defect deep in A", "wall 3.1 Å below the pair's middle", "top of band 1", "wall 1.6 Å below the pair's middle", "top of band 2", "wall 0.0 Å below the pair's middle", "top of band 3", "wall 1.6 Å above the pair's middle", "top of band 4", "wall 3.1 Å above the pair's middle", "top of band 5", "wall 4.7 Å above the pair's middle", "defect deep in B"], "energies_eV": {"r²SCAN+rVV10": [0.0, 0.225, 1.78, -0.321, 1.326, -0.265, 2.184, 0.18, 2.257, 0.019, 2.07, -0.015, 0.0], "r²SCAN": [0.0, 0.227, 1.817, -0.296, 1.379, -0.24, 2.223, 0.192, 2.277, 0.016, 2.072, -0.016, 0.0], "PBEsol": [0.0, 0.206, 1.603, -0.323, 1.165, -0.272, 1.981, 0.15, 2.058, 0.024, 1.904, -0.013, 0.0], "LDA": [0.0, 0.213, 1.663, -0.336, 1.211, -0.282, 2.051, 0.157, 2.139, 0.023, 1.978, -0.012, 0.0], "HSE06": [0.0, 0.234, 1.792, -0.296, 1.362, -0.238, 2.209, 0.195, 2.251, 0.015, 2.04, -0.015, 0.0]}}, "in_r²SCAN+rVV10": {"clean_wall_energy_mJ_per_m2": 299, "single_domain": {"lattice_Å": {"a": 3.104, "c": 4.973}, "change_of_polarisation_as_the_wall_passes_by_Berry_phases_µC_per_cm2": 269.7}, "deep_in_A": {"Mg in place of Al": {"distances_to_the_nearest_counter_ions_Å": [1.95, 1.96, 2.0, 3.17, 3.42], "Bader_charge": 1.66}, "a vacancy of N": {"distances_of_the_nearest_counter_ions_from_the_empty_site_Å": [2.13, 2.31, 2.33, 2.57, 3.18]}, "from_the_first_part_to_the_second_Å": [-0.67, -1.01, -1.75], "furthest_move_of_a_host_atom": "Al, by 0.68 Å"}, "deep_in_B": {"Mg in place of Al": {"distances_to_the_nearest_counter_ions_Å": [1.95, 1.96, 2.0, 3.17, 3.42], "Bader_charge": 1.66}, "a vacancy of N": {"distances_of_the_nearest_counter_ions_from_the_empty_site_Å": [2.13, 2.31, 2.33, 2.57, 3.18]}, "from_the_first_part_to_the_second_Å": [0.67, -1.01, -1.75], "furthest_move_of_a_host_atom": "Al, by 0.67 Å"}, "at_the_lowest_of_the_wall's_places": {"Mg in place of Al": {"distances_to_the_nearest_counter_ions_Å": [1.95, 1.95, 2.0, 3.16, 3.43], "Bader_charge": 1.66}, "a vacancy of N": {"distances_of_the_nearest_counter_ions_from_the_empty_site_Å": [2.1, 2.23, 2.25, 2.63, 3.15]}, "from_the_first_part_to_the_second_Å": [-0.64, -1.01, -1.72], "furthest_move_of_a_host_atom": "Al, by 0.71 Å"}}, "from_the_last_filled_level_to_the_first_empty_one_on_the_k-mesh_deep_in_A_deep_in_B_and_at_the_lowest_place_eV": {"about": "The charged sheet bends the bands across this cell, which can narrow these by 1 eV or more, and in a squat cell its images can widen them. So they're neither the crystal's gap nor a lone defect's level.", "r²SCAN+rVV10": [1.5, 1.5, 1.43], "HSE06": [2.22, 2.21, 2.13], "with_the_walls_and_no_defect": {"r²SCAN+rVV10": 5.43, "HSE06": 6.19}}, "structure_in_r²SCAN+rVV10": {"about": "The atoms within 3.9 Å of the first-named part of the defect at the lowest of the wall's places, in Å from it.", "atoms": ["Mg 0.000 0.000 0.000", "N -0.703 -1.077 1.463", "N -0.699 1.812 -0.206", "N 1.986 -0.124 -0.219", "Al -0.082 2.601 1.386", "Al -0.085 -0.124 2.961", "Al 2.438 1.704 -0.188", "Al 2.432 -1.016 1.396", "Al -2.550 1.721 -0.184", "Al -2.559 -1.014 1.394", "Al -0.067 2.642 -1.706", "Al -0.065 -2.800 1.436", "N -3.153 -0.079 -0.175", "Al 2.511 -1.018 -1.712", "N -0.660 1.677 2.914", "N 1.821 2.578 1.356", "N 1.819 -0.111 2.914", "Al 0.041 -3.131 -1.683", "N 1.831 -2.803 1.375", "N 1.846 2.599 -1.730", "N 1.858 -2.771 -1.728", "N -0.668 -3.701 -0.150", "N -0.163 1.701 -3.360", "Al -0.873 0.092 -3.667", "Al -3.266 -0.961 -1.775"]}, "run_times": ["r²SCAN+rVV10 relaxation of the unit cell in our DFT code, with starts or steps proposed by the learned potential PET-MAD, and its Berry phases (4 atoms): 26 s on 8 vCPUs (AMD EPYC).", "r²SCAN+rVV10 relaxations and elastic bands of a clean wall in our DFT code, with starts or steps proposed by the learned potential PET-MAD (60 atoms): 322 s on 8 vCPUs (AMD EPYC).", "r²SCAN+rVV10 single points in our DFT code, with a search for lower electronic states (60 atoms): 61 s on 8 vCPUs (AMD EPYC).", "r²SCAN+rVV10 relaxations and elastic bands of the clean wall in the defect's cell, in our DFT code, with starts or steps proposed by the learned potential PET-MAD (240 atoms): 3,493 s on 16 vCPUs (AMD EPYC).", "r²SCAN+rVV10 relaxations of the defect with the wall at one place, in our DFT code, with starts or steps proposed by the learned potential PET-MAD, 8 runs (239 atoms): 346 to 1,012 s each on 16 vCPUs (AMD EPYC, Intel Xeon).", "r²SCAN+rVV10 relaxations in our DFT code, where the defect's forms at the wall's places differed, from each other's (239 atoms): 610 s on 16 vCPUs (Intel Xeon).", "r²SCAN+rVV10 elastic bands of one step of the wall, in our DFT code, with starts or steps proposed by the learned potential PET-MAD, 5 runs (239 atoms): 3,495 to 8,667 s each on 16 vCPUs (AMD EPYC, AMD EPYC 9755, Intel Xeon).", "r²SCAN+rVV10 single points in our DFT code, with a search for lower electronic states, 2 runs (239 to 240 atoms): 378 to 976 s each on 16 vCPUs (AMD EPYC, Intel Xeon 6975P-C).", "r²SCAN relaxation of the unit cell in our DFT code, with starts or steps proposed by the learned potential PET-MAD, and its Berry phases (4 atoms): 22 s on 8 vCPUs (AMD EPYC).", "r²SCAN single points in our DFT code, with a search for lower electronic states, 2 runs (239 to 240 atoms): 807 to 1,189 s each on 16 vCPUs (AMD EPYC 9755, Intel Xeon).", "PBEsol relaxation of the unit cell in our DFT code, with starts or steps proposed by the learned potential PET-MAD, and its Berry phases (4 atoms): 20 s on 8 vCPUs (AMD EPYC).", "PBEsol single points in our DFT code, with a search for lower electronic states, 2 runs (239 to 240 atoms): 165 to 646 s each on 16 vCPUs (AMD EPYC, AMD EPYC 9755).", "LDA relaxation of the unit cell in our DFT code, with starts or steps proposed by the learned potential PET-MAD, and its Berry phases (4 atoms): 17 s on 8 vCPUs (AMD EPYC).", "LDA single points in our DFT code, with a search for lower electronic states, 2 runs (239 to 240 atoms): 189 to 454 s each on 16 vCPUs (AMD EPYC, Intel Xeon 6975P-C).", "HSE06 relaxation of the unit cell in our DFT code, with starts or steps proposed by the learned potential PET-MAD (4 atoms): 19 s on 8 vCPUs (AMD EPYC).", "HSE06 single points in our DFT code, with a search for lower electronic states (240 atoms): 85 s on one H200.", "HSE06 single points in our DFT code, with a search for lower electronic states (239 atoms): 179 s on one H100."]}